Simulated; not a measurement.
{"formula": "Pd12CuSn3", "space_group": "P4/mmm", "property": "relaxed structure and formation energy", "method": {"name": "r²SCAN", "program": "dft", "known_error": "On alloys and other crystals with few anions or none in our tests, it missed measured formation enthalpies by 0.05 eV per atom and volumes by 1.5% on average. Its competing phases and elements may have used any of our builds. Put on one zero, their energies agreed within 0.13 meV per atom in nine of ten, but about one magnetic run in fifty ended in another state."}, "notes": ["A learned potential took the relaxation's first steps, and DFT finished it. No distortion of lower symmetry was looked for, except any that an order of spins or orbitals brings, so the crystal may be unstable against one.", "The values with spin–orbit coupling rest on a further run, with no atom moved. All the others leave it out.", "The hull is built from a list of measured and predicted phases of these elements, in the same method. Most of those were relaxed by a learned potential and then loosely by DFT, which in a few left the potential's cell as it was.", "In our tests the cohesive energies of 22 transition metals missed by 0.4 eV per atom on average, and a compound carries its elements' errors in proportion.", "The states at the Fermi level are averaged over about 0.1 eV.", "A label such as Pd1 counts that element's sites, in the structure's order.", "The formation energy is relative to fcc Pd (ferromagnetic in r²SCAN, unlike the real metal; the moments lower that metal by about 10 meV per Pd atom), fcc Cu and grey Sn.", "Our list of phases has no other structure of this formula, so none was compared.", "r²SCAN puts grey tin, the reference for Sn, about 0.1 eV per atom too far below white tin, the metal (against the real difference in Mehl et al., arXiv:2010.07168). So a metal's formation energy can be about 0.1 eV too high for each Sn atom, as our fit to measured intermetallics also finds, with a wide scatter. That changes its energy above the hull only where elemental Sn is a competing phase."], "values": {"formation_energy_eV_per_atom": -0.369, "energy_above_hull_meV_per_atom": 29, "cohesive_energy_eV_per_atom": 4.3, "band_gap_eV": 0.0, "states_at_fermi_level_per_eV_per_atom": 0.75, "unenhanced_sommerfeld_coefficient_mJ_per_K2_per_mol_of_atoms": 1.76, "density_g_per_cm3": 11.31, "volume_Å3_per_atom": 15.57, "magnetic_order": "none", "formation_energy_with_spin_orbit_eV_per_atom": -0.365, "band_gap_with_spin_orbit_eV": 0.0, "states_at_fermi_level_with_spin_orbit_per_eV_per_atom": 0.75, "dimensions_of_bonding": 3, "is_polar": false, "nearest_neighbours_Å": {"Pd–Cu": 2.71, "Pd–Pd": 2.71, "Pd–Sn": 2.78}, "neighbours": {"Pd1": "8 Pd at 2.71 Å and 4 Cu at 2.82 Å [cuboctahedron]", "Pd2, Pd3 and Pd5": "4 Sn at 2.82 to 2.85 Å and 8 Pd at 2.81 to 2.83 Å [cuboctahedron]", "Pd4": "8 Pd (2 at 2.71 and 6 at 2.82 Å), 2 Cu at 2.71 Å and 2 Sn at 2.78 Å [cuboctahedron]", "Cu": "12 Pd (8 at 2.71 and 4 at 2.82 Å) [cuboctahedron]", "Sn1 and Sn2": "12 Pd at 2.78 to 2.85 Å [cuboctahedron]"}, "shortest_distances_of_other_pairs_Å": {"Cu–Sn": 3.77, "Cu–Cu": 3.99, "Sn–Sn": 3.99}, "lowest_mixture_of_other_formulas": [{"formula": "Pd3Sn", "space_group": "Pm-3m", "share_of_atoms": 0.5, "formation_energy_eV_per_atom": -0.5, "structure_is_from": "the Materials Project"}, {"formula": "Pd5Sn", "space_group": "Cmme", "share_of_atoms": 0.375, "formation_energy_eV_per_atom": -0.353, "structure_is_by_analogy": true}, {"formula": "PdCu", "space_group": "Pm-3m", "share_of_atoms": 0.125, "formation_energy_eV_per_atom": -0.124, "structure_is_from": "the Materials Project"}], "energy_above_that_mixture_meV_per_atom": 29}, "structure": {"cell": {"a": 3.994, "c": 15.621}, "sites": [["Pd", "1a", 0, 0, 0], ["Pd", "1b", 0, 0, 0.5], ["Pd", "2g", 0, 0, 0.2454], ["Pd", "4i", 0, 0.5, 0.1175], ["Pd", "4i", 0, 0.5, 0.3718], ["Cu", "1c", 0.5, 0.5, 0], ["Sn", "1d", 0.5, 0.5, 0.5], ["Sn", "2h", 0.5, 0.5, 0.2414]], "relaxed_in": "r²SCAN", "before_relaxation": {"source": "a calculated one from the Alexandria database", "space_group": "P4/mmm", "cell": {"a": 4.029, "c": 15.873}, "sites": [["Pd", "1a", 0, 0, 0], ["Pd", "1b", 0, 0, 0.5], ["Pd", "2g", 0, 0, 0.246], ["Pd", "4i", 0, 0.5, 0.1177], ["Pd", "4i", 0, 0.5, 0.3721], ["Cu", "1c", 0.5, 0.5, 0], ["Sn", "1d", 0.5, 0.5, 0.5], ["Sn", "2h", 0.5, 0.5, 0.2415]]}}, "notes_on_the_results": {"notes": ["The relaxed crystal is itself among the listed phases, one from Alexandria.", "No lower state came from starting with parallel or opposed spins."]}, "run_times": {"relaxation_and_ground_state": ["The learned potential PET-MAD, first guess at the structure, which DFT may not use (16 atoms): 14 s on 4 vCPUs (AMD EPYC).", "r²SCAN single point, 3 runs (16 atoms): from 21 s (196 k-points, light settings) to 26 s (243 k-points, light settings) on 4 vCPUs (Intel Xeon), summing to 72 s.", "r²SCAN single point, 18 runs: from 12 s to 68 s (both of those: 16 atoms, 243 k-points, spin-polarised, light settings) on 16 vCPUs, summing to 7.5 min.", "r²SCAN relaxation (16 atoms, 196 k-points, 5 steps): 17 s on 16 vCPUs (Intel Xeon).", "r²SCAN single point with band energies (16 atoms, 196 k-points, bands at 111 k-points): 36 s on 16 vCPUs (Intel Xeon).", "r²SCAN single point with density of states (16 atoms, 98 k-points, 784-point k-mesh for the density of states): 12 s on 16 vCPUs (Intel Xeon).", "r²SCAN+SOC single point with density of states (16 atoms, 98 k-points, 784-point k-mesh for the density of states): 1.8 min on 16 vCPUs (Intel Xeon).", "Together these used 2.9 vCPU-hours."]}}